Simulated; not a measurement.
{"property": "formation energy of a vacancy, by several methods", "host": "LiTaO3", "host_structure": "rhombohedral", "defect": "neutral vacancy of O", "charge": 0, "unpaired_electrons": 0, "definition": "The energy to take one atom of O out of the crystal and into half a free O₂ molecule in its triplet, which each method calculates in a box of 11 Å at Γ, with no empirical correction. The vacancy was relaxed from one slightly shaken start, and no other form or spin was sought. The neutral state needn't be the stable one.", "in_every_method": "The structures are r²SCAN's, in fixed supercells on the host's r²SCAN lattice, and the other methods' values are at those. A method shares the doubts of those that it builds on. There is no zero-point, thermal or spin–orbit term, and the two functionals have no added dispersion term. The values are for supercells with no spin polarisation, and a state with opposite moments on two parts of the defect can be lower.", "check_against_measurements": "The measured energies are few and unsure, and were converted to these references. Those of O vacancies are in MgO, SrO, BaO, Cu₂O and ThO₂, where ThO₂'s is of an ionised vacancy, and the methods agree far better with each other than with MgO's, BaO's and ThO₂'s. Those of F centres are in CsCl, CsBr and CsI.", "methods": [{"method": "r²SCAN", "program": "dft", "how": "Plane-wave PAW DFT at 520 eV, in 250 sites. The structures were relaxed with Γ alone, and the value is from single points with one mean-value k-point.", "known_error": "It missed 5 measured O vacancies by 0.98 eV on average (at worst 1.89 too low), and 3 F centres by 0.27.", "formation_energy_eV": 6.94}, {"method": "HSE06", "program": "dft", "how": "r²SCAN's value, plus the change from r²SCAN to HSE06 in self-consistent single points, in 80 sites at 520 eV with 2×2×2 k-points.", "known_error": "It missed 5 measured O vacancies by 1.25 eV on average (at worst 2.31 too low), and 3 F centres by 0.53.", "formation_energy_eV": 6.71}, {"method": "RPA+ on r²SCAN's orbitals", "program": "dft", "how": "r²SCAN's value, plus the change from r²SCAN to exact exchange with random-phase correlation and a local short-range correction, evaluated once on r²SCAN's orbitals. That is for the whole cell of 80 sites at 500 eV, without the cores' correlation, at the one k-point (½, ½, 0).", "known_error": "It missed 5 measured O vacancies by 0.90 eV on average (at worst 1.82 too low), and 3 F centres by 0.13.", "formation_energy_eV": 6.87, "each_run_with_its_scf": ["12.0 minutes on 32 vCPUs, with 18 GiB", "12.1 minutes on 32 vCPUs, with 18 GiB", "0.5 minutes on 32 vCPUs, with 3 GiB"]}, {"method": "RPA+ on HSE06's orbitals", "program": "dft", "how": "HSE06's value, plus the change from HSE06 to exact exchange with random-phase correlation and a local short-range correction, evaluated once on HSE06's orbitals. That is for the whole cell of 80 sites at 500 eV, without the cores' correlation, at the one k-point (½, ½, 0).", "known_error": "It missed 5 measured O vacancies by 0.86 eV on average (at worst 1.76 too low), and 3 F centres by 0.12.", "formation_energy_eV": 6.95, "each_run_with_its_scf": ["14.6 minutes on 32 vCPUs, with 27 GiB", "14.5 minutes on 32 vCPUs, with 27 GiB", "1.1 minutes on 32 vCPUs, with 3 GiB"]}, {"method": "CCSD(T) embedded in RPA+", "program": "dft", "how": "The value in RPA+ on HSE06's orbitals, plus the change when coupled cluster with singles, doubles and perturbative triples replaces it for 28 electrons on and around 1 O, 2 Ta and 2 Li in the perfect crystal, and for the same region with its defect, in the same cell and at the same k-point. It keeps about 8 to 11 virtual natural orbitals for each occupied one, with an MP2 correction for more. The rest of the crystal stays in RPA+. The molecule is wholly in CCSD(T).", "known_error": "It missed 5 measured O vacancies by 0.84 eV on average (at worst 1.71 too low), and 3 F centres by 0.05. More virtual orbitals raised MgO's by 0.03 eV, but a Schottky pair's in NaCl by 0.27. No larger region was tried, and it could move a value by tenths of an eV.", "formation_energy_eV": 7.1, "each_run_with_its_scf_and_rpa": ["28.2 minutes on 32 vCPUs, with 27 GiB", "31.6 minutes on 32 vCPUs, with 27 GiB", "1.1 minutes on 32 vCPUs, with 3 GiB", "3.3 minutes on 32 vCPUs, with 8 GiB"]}], "warnings_in_those_runs": {"correlation_precision": "With these settings, the correlated method runs partly below double precision."}, "structures": {"about": "r²SCAN's places in the smaller cell, in Å, of the atoms near the change, in the perfect crystal and then with each defect. A star marks CCSD(T)'s region.", "unit_cell_ang": [[-2.568, 4.449, 0.0], [2.568, 4.449, 0.0], [-2.568, -1.483, -4.601]], "supercell_ang": [[-5.137, 8.897, 0.0], [5.137, 8.897, 0.0], [-5.137, -2.966, -9.201]], "atoms": ["O* 0.00 0.00 0.00 → absent", "Ta* -1.64 -0.21 0.95 → -1.68 -0.18 0.95", "Li* 0.92 -1.69 -0.66 → 0.98 -1.75 -0.70", "Ta* 0.92 1.27 -1.35 → 0.87 1.28 -1.34", "Li* 0.92 1.27 1.64 → 0.93 1.28 1.64", "O 2.49 1.11 0.00 → 2.44 1.07 0.02", "O 1.56 -0.26 -2.30 → 1.49 -0.30 -2.22", "O 0.28 2.71 0.00 → 0.29 2.73 -0.02", "O -0.72 -1.48 2.30 → -0.70 -1.48 2.24", "O -2.28 -1.74 0.00 → -2.21 -1.69 -0.05", "O -1.00 1.23 2.30 → -0.99 1.24 2.30", "O -0.72 1.48 -2.30 → -0.74 1.45 -2.30", "O -2.65 1.11 0.00 → -2.63 1.12 -0.03", "O 1.93 -0.37 2.30 → 1.94 -0.38 2.31", "O -0.64 -1.86 -2.30 → -0.65 -1.88 -2.34", "Li -1.64 2.76 -0.66 → -1.64 2.76 -0.65"]}, "run_times": ["r²SCAN relaxation of the crystal, in the DFT code (10 atoms): 16 s on 16 vCPUs (AMD EPYC).", "r²SCAN relaxation, in the DFT code, 3 runs (2 to 249 atoms): 8 to 43 s each on 16 vCPUs (AMD EPYC).", "r²SCAN single point, in the DFT code, 5 runs (2 to 250 atoms): 11 to 48 s each on 16 vCPUs (AMD EPYC).", "HSE06 single point, in the DFT code, 3 runs (2 to 80 atoms): 15 to 74 s each on 16 vCPUs (AMD EPYC).", "RPA+ single point on r²SCAN's orbitals, in the DFT code, 2 runs (79 to 80 atoms): 723 to 725 s each on 32 vCPUs (AMD EPYC).", "RPA+ single point, in the DFT code, 2 runs (2 atoms): 34 to 67 s each on 32 vCPUs (Intel Xeon).", "RPA+ single point on HSE06's orbitals, in the DFT code, 2 runs (79 to 80 atoms): 869 to 875 s each on 32 vCPUs (AMD EPYC).", "CCSD(T) within RPA+ single point on HSE06's orbitals, in the DFT code, 2 runs (79 to 80 atoms): 1,693 to 1,898 s each on 32 vCPUs (AMD EPYC).", "CCSD(T) within RPA+ single point, in the DFT code (2 atoms): 201 s on 32 vCPUs (Intel Xeon)."]}